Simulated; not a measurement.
{"material": "amorphous SiO₂/largely crystalline HfO₂ with an oxide layer of 50% Ge and 50% Nb", "family": "dipole layers between amorphous silica and largely crystalline hafnia", "design": {"dopant": "Nb", "codopant": "Ge", "share": 50}, "added_cations_1e14_per_cm2": {"Ge": 3.63, "Nb": 3.63}, "method": "Learned potentials made this structure. NEP89 quenched the two films, and PET-MAD relaxed them, and then, with every mass set to 25 u, melted the middle of the stack at 5000 K, held it at 3200 K for 4.5 ps, cooled it to 1400 K in 9 ps and then to 100 K, and relaxed it. r²SCAN at 500 eV (PAW, Γ point, dipole correction) then relaxed it for up to 12 steps, towards 0.12 eV/Å. Atoms tagged 0 stayed where the potentials put them, and those tagged 2 moved as one body. The undoped stacks' and crystalline oxides' values were calculated beforehand in the DFT code, with the same PAW files. A threshold shift is the vacuum step of a blank, which is the same stack with a layer of HfO₂, less this stack's.", "check_against_measurements": "This method missed its check: for six elements, differences between mean shifts were 0.32 V off, where 0.25 was allowed and predicting no change gives 0.44. That supports a large change's direction, and not its size. The other quantities are unchecked. No measured shift was compared for Ge. No measured shift was compared for Nb.", "limits": "There is no silicon channel, gate metal or fixed charge, and the layer was put at the interface by hand. The potentials have no explicit long-range electrostatics. PET-MAD's energies favour large dipoles more than r²SCAN's do, so it probably exaggerates differences between layers. The slab's free faces can set its gap. The melt's height is fixed by an assumed volume for each oxide, which the added thickness mostly repeats.", "note": "This is one small glass. Its step scatters from glass to glass by 0.6 to 1.2 V, depending on the layer, so only the mean of many is a prediction. A state's shares are as the DFT code divides it among the atoms, and another division would give other shares.", "zero_of_the_shifts": "The blank only adds HfO₂ to HfO₂, which should shift nothing, yet its vacuum step lies 0.26 ± 0.05 V from that of the stack with no layer, for an unknown cause. So the zero of these shifts is unsure by about that much, and those from the blank were mostly more negative than the measured ones. This layer's mean shift is negative from the blank and positive from the stack with no layer, so the calculation doesn't show which way it moves a threshold.", "threshold_shift_of_all_cells_V": {"mean": -0.135, "standard_error": 0.064, "cells": 125, "mean_from_the_stack_with_no_layer": 0.124}, "r2SCAN": {"vacuum_step_hafnia_less_silica_eV": -2.578, "slab_gap_eV": 3.701, "highest_filled_state_shares": {"Si": 0.03, "O": 0.97, "Hf": 0.0, "Nb": 0.0, "Ge": 0.0}, "lowest_empty_state_shares": {"Si": 0.0, "O": 0.35, "Hf": 0.06, "Nb": 0.58, "Ge": 0.01}, "threshold_shift_V": 1.105, "largest_force_left_eV_per_angstrom": 0.276, "dopants": {"Ge": {"effective_coordination_number": 4.18, "oxygen_bond_angstrom": 1.764, "share_of_its_oxygens_on_Si": 0.07, "share_of_its_oxygens_on_Hf": 0.53}, "Nb": {"effective_coordination_number": 3.64, "oxygen_bond_angstrom": 1.848, "share_of_its_oxygens_on_Si": 0.07, "share_of_its_oxygens_on_Hf": 0.4}}, "Si_O_Si_bridges": 47, "oxygens_on_one_Si": 2, "O_O_bonds": 0}, "structure_from_the_learned_potentials": {"cell_angstrom": [10.5, 10.5, 30.0], "elements": "Si Si O O O O O Si O O Si O O O Si O O O Si O O Si Si O O O O Si O O O O Si O Si O Si O Si O O O O O Si O Si Si Si O O Si Si O O O O O O Si O O O O O Si O Si Si O Si O O O O Hf O Hf Hf Hf O O O O O O Hf Hf Hf O O O Hf Hf Hf O O O O O Hf O O O O Hf Hf O O Hf O Hf O O O Hf Hf O O O Hf Hf O O Hf O Hf Hf O Hf O Hf O O O O O O O O O O O O O Nb O O O O O O O O O O O O Nb Ge Nb O Ge Ge O Nb O O Ge O", "tags": "00011101010000001100100100011011000111101101111110000000010110110001011022212212211211211212211211212222111122221212121212111122212211111111222211111111111111111111111111", "positions_angstrom": [[7.484, 8.54, 6.464], [7.099, 0.85, 6.452], [1.597, 6.34, 6.122], [5.866, 0.567, 12.206], [5.695, 4.114, 12.413], [8.448, 10.427, 11.672], [4.735, 9.194, 9.13], [1.521, 7.844, 11.332], [6.748, 2.186, 5.586], [9.488, 9.952, 9.332], [2.865, 2.581, 6.589], [6.34, 3.605, 7.697], [8.898, 7.745, 6.511], [1.711, 3.65, 6.152], [1.023, 4.974, 6.763], [5.766, 0.5, 7.352], [3.022, 4.83, 12.459], [8.236, 4.66, 12.146], [5.43, 6.338, 6.228], [4.28, 2.982, 5.949], [7.346, 2.412, 11.131], [6.027, 9.98, 8.603], [9.657, 0.68, 8.283], [10.056, 2.884, 11.702], [5.428, 6.012, 7.843], [2.886, 7.628, 8.078], [1.308, 4.886, 8.365], [4.146, 3.77, 12.058], [1.552, 6.496, 10.439], [9.919, 5.189, 6.571], [6.719, 0.297, 9.775], [0.329, 5.175, 12.785], [6.574, 5.019, 8.479], [10.076, 2.051, 9.077], [5.82, 3.424, 6.156], [1.755, 2.721, 10.384], [7.136, 0.807, 11.236], [3.862, 2.319, 12.759], [1.843, 5.652, 13.21], [6.456, 7.503, 5.798], [3.766, 1.015, 10.537], [9.949, 5.009, 10.256], [7.07, 8.876, 8.012], [1.924, 7.243, 12.787], [6.968, 3.968, 11.422], [6.621, 4.758, 10.051], [9.791, 4.47, 11.778], [4.257, 0.867, 12.128], [9.826, 9.938, 10.928], [3.097, 2.569, 8.188], [2.08, 8.963, 5.992], [1.762, 10.338, 6.823], [2.645, 7.499, 6.474], [8.332, 1.097, 7.472], [2.472, 10.2, 8.266], [7.482, 9.965, 5.652], [10.321, 6.966, 8.522], [2.56, 8.792, 10.514], [4.007, 6.961, 5.784], [0.547, 5.827, 9.422], [6.374, 0.495, 15.926], [2.395, 1.121, 6.068], [0.032, 8.549, 11.397], [4.142, 3.573, 10.428], [0.201, 0.15, 7.152], [9.241, 6.435, 7.401], [7.943, 5.784, 8.092], [0.316, 2.066, 10.556], [3.154, 8.936, 9.0], [0.471, 0.564, 11.128], [3.215, 2.404, 9.796], [5.884, 4.93, 5.5], [5.434, 4.402, 22.484], [5.437, 7.903, 22.477], [7.962, 0.909, 22.678], [10.357, 7.883, 20.492], [7.959, 7.907, 22.675], [4.178, 0.903, 24.061], [5.09, 0.953, 20.35], [9.428, 4.405, 24.073], [2.708, 7.9, 22.668], [5.874, 8.382, 15.174], [3.995, 6.154, 20.535], [0.187, 0.916, 22.48], [2.044, 5.296, 14.765], [1.309, 6.295, 20.831], [4.179, 4.401, 24.066], [7.893, 2.72, 19.08], [2.458, 9.724, 18.983], [5.468, 2.655, 24.441], [1.32, 9.492, 16.986], [0.184, 4.403, 22.49], [9.428, 7.906, 24.062], [7.817, 6.182, 19.05], [10.35, 4.414, 20.45], [3.028, 2.649, 24.496], [9.278, 2.68, 20.652], [8.823, 0.911, 19.016], [0.22, 9.658, 24.424], [1.918, 3.325, 16.937], [1.596, 9.654, 22.957], [0.186, 7.902, 22.479], [2.712, 0.906, 22.67], [3.029, 9.651, 24.482], [9.108, 7.855, 18.744], [10.403, 0.943, 20.404], [5.089, 4.461, 20.4], [8.951, 9.677, 17.097], [8.278, 6.161, 24.494], [9.431, 0.907, 24.064], [5.439, 0.913, 22.482], [1.592, 2.653, 22.97], [9.25, 9.598, 20.634], [5.468, 9.654, 24.428], [3.967, 2.742, 20.32], [6.844, 6.155, 22.966], [2.35, 2.699, 18.871], [7.96, 4.406, 22.687], [1.293, 2.591, 20.812], [3.03, 6.156, 24.492], [5.065, 7.952, 20.311], [6.847, 9.658, 22.965], [8.928, 4.435, 18.924], [4.892, 2.634, 16.799], [7.852, 9.594, 19.165], [9.236, 6.197, 20.633], [4.177, 7.9, 24.056], [1.592, 6.15, 22.969], [8.281, 9.656, 24.493], [2.411, 6.268, 19.064], [0.218, 6.158, 24.44], [6.844, 2.657, 22.972], [3.76, 0.938, 18.582], [6.261, 0.694, 18.599], [3.989, 9.744, 20.482], [1.085, 8.012, 18.899], [6.544, 6.028, 20.744], [8.987, 1.068, 14.69], [6.543, 9.759, 20.789], [3.804, 4.637, 18.483], [8.28, 2.656, 24.5], [5.468, 6.154, 24.433], [0.22, 2.653, 24.443], [2.708, 4.402, 22.684], [7.842, 6.051, 14.374], [4.212, 9.309, 14.789], [5.127, 5.34, 15.984], [6.518, 2.638, 20.699], [1.33, 9.698, 20.766], [1.387, 6.25, 17.249], [10.03, 4.59, 15.848], [7.816, 6.144, 17.026], [3.69, 10.211, 13.123], [9.982, 7.412, 15.617], [1.336, 4.449, 19.157], [5.186, 6.608, 13.258], [1.213, 0.98, 18.844], [3.087, 8.078, 15.095], [8.226, 0.854, 16.2], [5.084, 4.265, 17.301], [6.029, 6.546, 14.742], [6.536, 7.937, 18.934], [8.95, 5.944, 15.72], [1.255, 4.789, 16.242], [3.92, 10.375, 16.347], [10.463, 8.359, 17.155], [3.619, 7.966, 18.776], [8.028, 2.505, 17.067], [5.099, 0.919, 17.15], [6.319, 4.377, 18.635]]}, "structure_after_r2SCAN": {"cell_angstrom": [10.5, 10.5, 30.0], "elements": "Si Si O O O O O Si O O Si O O O Si O O O Si O O Si Si O O O O Si O O O O Si O Si O Si O Si O O O O O Si O Si Si Si O O Si Si O O O O O O Si O O O O O Si O Si Si O Si O O O O Hf O Hf Hf Hf O O O O O O Hf Hf Hf O O O Hf Hf Hf O O O O O Hf O O O O Hf Hf O O Hf O Hf O O O Hf Hf O O O Hf Hf O O Hf O Hf Hf O Hf O Hf O O O O O O O O O O O O O Nb O O O O O O O O O O O O Nb Ge Nb O Ge Ge O Nb O O Ge O", "tags": "00011101010000001100100100011011000111101101111110000000010110110001011022212212211211211212211211212222111122221212121212111122212211111111222211111111111111111111111111", "positions_angstrom": [[7.484, 8.54, 6.464], [7.099, 0.85, 6.452], [1.597, 6.34, 6.122], [5.741, 0.566, 12.22], [5.642, 4.446, 12.398], [8.376, 10.523, 11.703], [4.735, 9.194, 9.13], [1.443, 7.942, 11.295], [6.748, 2.186, 5.586], [9.433, 9.986, 9.351], [2.865, 2.581, 6.589], [6.34, 3.605, 7.697], [8.898, 7.745, 6.511], [1.711, 3.65, 6.152], [1.023, 4.974, 6.763], [5.766, 0.5, 7.352], [3.001, 5.031, 12.541], [8.216, 4.74, 12.186], [5.43, 6.338, 6.228], [4.28, 2.982, 5.949], [7.168, 2.486, 11.227], [6.027, 9.98, 8.603], [9.657, 0.68, 8.283], [9.996, 2.924, 11.708], [5.428, 6.012, 7.843], [2.886, 7.628, 8.078], [1.308, 4.886, 8.365], [4.12, 4.017, 12.032], [1.494, 6.551, 10.463], [9.919, 5.189, 6.571], [6.674, 0.332, 9.793], [0.302, 5.251, 12.736], [6.574, 5.019, 8.479], [10.076, 2.051, 9.077], [5.82, 3.424, 6.156], [1.707, 2.805, 10.404], [7.028, 0.866, 11.267], [3.932, 2.562, 12.734], [1.758, 5.843, 13.175], [6.456, 7.503, 5.798], [3.756, 1.192, 10.53], [9.928, 5.012, 10.237], [7.07, 8.876, 8.012], [1.823, 7.424, 12.778], [6.926, 4.079, 11.469], [6.63, 4.791, 10.05], [9.754, 4.515, 11.769], [4.191, 1.08, 12.116], [9.745, 10.011, 10.944], [3.097, 2.569, 8.188], [2.08, 8.963, 5.992], [1.762, 10.338, 6.823], [2.645, 7.499, 6.474], [8.332, 1.097, 7.472], [2.472, 10.2, 8.266], [7.482, 9.965, 5.652], [10.321, 6.966, 8.522], [2.515, 8.852, 10.497], [4.007, 6.961, 5.784], [0.541, 5.832, 9.419], [5.331, 1.441, 15.608], [2.395, 1.121, 6.068], [-0.054, 8.614, 11.383], [4.039, 3.789, 10.409], [0.201, 0.15, 7.152], [9.241, 6.435, 7.401], [7.943, 5.784, 8.092], [0.28, 2.116, 10.563], [3.154, 8.936, 9.0], [0.41, 0.619, 11.156], [3.173, 2.554, 9.794], [5.884, 4.93, 5.5], [4.661, 5.545, 22.219], [4.664, 9.046, 22.212], [7.189, 2.052, 22.413], [9.694, 9.081, 20.174], [7.186, 9.05, 22.41], [3.405, 2.045, 23.796], [4.341, 2.101, 20.124], [8.654, 5.548, 23.808], [1.935, 9.042, 22.403], [5.37, 9.176, 15.042], [3.264, 7.239, 20.26], [-0.586, 2.058, 22.215], [1.862, 5.652, 14.768], [0.569, 7.5, 20.551], [3.406, 5.543, 23.802], [7.16, 3.832, 18.784], [1.795, 10.835, 18.564], [4.695, 3.797, 24.176], [0.471, 10.772, 16.599], [-0.59, 5.546, 22.225], [8.655, 9.048, 23.797], [7.122, 7.348, 18.738], [9.568, 5.569, 20.184], [2.255, 3.791, 24.231], [8.536, 3.812, 20.36], [8.088, 2.02, 18.758], [-0.554, 10.8, 24.159], [1.033, 4.118, 16.894], [0.823, 10.796, 22.692], [-0.587, 9.044, 22.215], [1.939, 2.048, 22.406], [2.256, 10.793, 24.217], [8.364, 9.109, 18.461], [9.634, 2.036, 20.156], [4.375, 5.579, 20.118], [8.041, 10.882, 16.707], [7.505, 7.303, 24.23], [8.658, 2.049, 23.8], [4.666, 2.056, 22.217], [0.819, 3.796, 22.705], [8.479, 10.733, 20.419], [4.694, 10.796, 24.164], [3.238, 3.887, 20.217], [6.071, 7.298, 22.702], [1.584, 3.766, 18.776], [7.186, 5.549, 22.422], [0.517, 3.686, 20.6], [2.256, 7.298, 24.228], [4.314, 9.052, 20.038], [6.073, 10.8, 22.7], [8.185, 5.554, 18.635], [4.118, 3.652, 16.446], [7.078, 10.754, 18.944], [8.507, 7.381, 20.283], [3.404, 9.043, 23.792], [0.818, 7.293, 22.704], [7.508, 10.799, 24.228], [1.687, 7.358, 18.758], [-0.555, 7.3, 24.176], [6.071, 3.799, 22.707], [3.015, 2.195, 18.407], [5.494, 1.806, 18.34], [3.252, 10.873, 20.134], [0.34, 9.152, 18.454], [5.821, 7.146, 20.454], [7.88, 2.178, 14.225], [5.78, 10.899, 20.546], [3.097, 5.666, 18.207], [7.507, 3.798, 24.236], [4.694, 7.297, 24.168], [-0.553, 3.795, 24.179], [1.935, 5.544, 22.419], [7.44, 6.995, 14.042], [3.688, 10.069, 14.95], [4.638, 6.286, 15.702], [5.804, 3.75, 20.424], [0.583, 10.741, 20.502], [0.936, 7.09, 16.946], [9.528, 5.634, 15.505], [7.317, 7.269, 16.72], [3.369, 10.608, 13.134], [9.458, 8.512, 15.403], [0.628, 5.566, 19.013], [4.824, 7.346, 12.918], [0.488, 2.014, 18.666], [2.596, 8.798, 15.195], [7.197, 1.939, 15.769], [4.354, 5.258, 17.008], [5.599, 7.383, 14.431], [5.794, 9.061, 18.671], [8.481, 7.002, 15.438], [0.71, 5.604, 16.064], [3.162, 11.108, 16.606], [9.6, 9.692, 16.83], [2.889, 9.032, 18.538], [7.165, 3.531, 16.743], [4.251, 1.978, 16.975], [5.596, 5.429, 18.333]]}, "run_times": ["melt and quench of 2 cells with the learned potential PET-MAD, 64 runs (170 atoms): 2,487 to 5,472 s each on 4 vCPUs (AMD EPYC, Intel Xeon).", "r²SCAN relaxation, 128 runs (170 atoms): 121 to 1,749 s each on 16 vCPUs (AMD EPYC, Intel Xeon).", "HSE06 single point, 4 runs (170 atoms): 461 to 986 s each on 16 vCPUs (AMD EPYC, Intel Xeon)."]}